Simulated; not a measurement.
{"series": "Capture at the (+2/+1) level of Te_As in zinc-blende GaAs, alone and with a neighbouring defect", "what_changes": "the neighbour", "about": "These values are gathered from the members' own records, and the series may have further members that aren't given here. A pair of members is compared in the methods that have both. The methods disagree on it if two put it in opposite orders, each by more than any stated margin, and it's otherwise too close to tell if one is within that margin. Signs are counted likewise. A percentage is null where the mean size is within the margin. Agreement between methods doesn't show that they're right.", "quantities": [{"quantity": "the level above the valence band, in eV", "methods_and_checks": ["DFT, in supercells of 120 to 224 sites, with the screened hybrid HSE06, r²SCAN with 1/ε∞ of exact exchange (DD-r²SCAN), the middle-range hybrid HISS and plain r²SCAN. Each has its own band edges and its own curves, along the line between the two charges' minima. A small v is a vacancy. HSE06's levels passed their lab check, missing 55 measured ones, mostly in Si, Ge and GaN, by 0.13 eV on average (10% of the gap), while HISS's and r²SCAN's failed it. HSE06's differences within a host missed by 0.14 eV, nearly their own mean size, its only three in oxides were about 0.4 eV too shallow, and no gate oxide or silicon nitride was checked."], "members": [{"member": "Te_As–v_As", "note": "+1 is never the stable charge. Its own record has further notes.", "HSE06": 0.65, "DD-r²SCAN": 0.61, "HISS": 0.88, "r²SCAN": 0.39}, {"member": "Te_As–H_i", "note": "+1 is never the stable charge. Its own record has further notes.", "HSE06": 1.01, "DD-r²SCAN": 0.95, "HISS": 1.19, "r²SCAN": 0.74}, {"member": "O_As–Te_As", "note": "+1 is never the stable charge. Its own record has further notes.", "HSE06": 0.82, "DD-r²SCAN": 0.76, "HISS": 1.02, "r²SCAN": 0.54}], "agreement": {"margin": 0.03, "all methods": {"on_each_member's_sign": {"agree": 3, "disagree": 0}, "on_each_pair's_order": {"agree": 3, "disagree": 0}}, "DD-r²SCAN against HSE06": {"on_each_member's_sign": {"agree": 3, "disagree": 0}, "on_each_pair's_order": {"agree": 3, "disagree": 0}, "mean_difference": -0.0533, "mean_absolute_difference_as_percent_of_the_mean_size": 6.5, "mean_absolute_difference_in_changes_between_members_as_percent_of_their_mean_size": 5.6}, "HISS against HSE06": {"on_each_member's_sign": {"agree": 3, "disagree": 0}, "on_each_pair's_order": {"agree": 3, "disagree": 0}, "mean_difference": 0.203, "mean_absolute_difference_as_percent_of_the_mean_size": 24.6, "mean_absolute_difference_in_changes_between_members_as_percent_of_their_mean_size": 13.9}, "r²SCAN against HSE06": {"on_each_member's_sign": {"agree": 3, "disagree": 0}, "on_each_pair's_order": {"agree": 3, "disagree": 0}, "mean_difference": -0.27, "mean_absolute_difference_as_percent_of_the_mean_size": 32.7, "mean_absolute_difference_in_changes_between_members_as_percent_of_their_mean_size": 5.6}}}, {"quantity": "the mean of the two charges' relaxation energies, in eV", "methods_and_checks": ["DFT, in supercells of 120 to 224 sites, with the screened hybrid HSE06, r²SCAN with 1/ε∞ of exact exchange (DD-r²SCAN), the middle-range hybrid HISS and plain r²SCAN. Each has its own band edges and its own curves, along the line between the two charges' minima. A small v is a vacancy. These missed their lab check: 20 in HSE06, mostly in GaN, were too large by 0.17 eV on average (53% of their mean), as an offset and not a factor, though changes within a host were good to 28%."], "members": [{"member": "Te_As–v_As", "note": "+1 is never the stable charge. Its own record has further notes."}, {"member": "Te_As–H_i", "note": "+1 is never the stable charge. Its own record has further notes. r²SCAN's rests on an extended curve."}, {"member": "O_As–Te_As", "note": "+1 is never the stable charge. Its own record has further notes."}]}, {"quantity": "the classical barrier to capturing an electron, in eV, where the level is in the gap and the curves give one under 2.5", "methods_and_checks": ["DFT, in supercells of 120 to 224 sites, with the screened hybrid HSE06, r²SCAN with 1/ε∞ of exact exchange (DD-r²SCAN), the middle-range hybrid HISS and plain r²SCAN. Each has its own band edges and its own curves, along the line between the two charges' minima. A small v is a vacancy. These missed their lab check: half of 16 in HSE06 were 0.12 to 2.3 eV where the measured activation energy is under 0.09, so a high one doesn't show that the real capture is slow."], "members": [{"member": "Te_As–v_As", "note": "+1 is never the stable charge. Its own record has further notes. HSE06's is not found, as the level stops moving. DD-r²SCAN's and r²SCAN's rest on an extended curve.", "DD-r²SCAN": 0.08, "r²SCAN": 0.02}, {"member": "Te_As–H_i", "note": "+1 is never the stable charge. Its own record has further notes. HSE06's, DD-r²SCAN's, HISS's and r²SCAN's rest on an extended curve.", "HSE06": 0.0, "DD-r²SCAN": 0.02, "HISS": 0.06, "r²SCAN": 0.0}, {"member": "O_As–Te_As", "note": "+1 is never the stable charge. Its own record has further notes. HSE06's is not found, as the level stops moving."}]}, {"quantity": "the classical barrier to capturing a hole, in eV, where the level is in the gap and the curves give one under 2.5", "methods_and_checks": ["DFT, in supercells of 120 to 224 sites, with the screened hybrid HSE06, r²SCAN with 1/ε∞ of exact exchange (DD-r²SCAN), the middle-range hybrid HISS and plain r²SCAN. Each has its own band edges and its own curves, along the line between the two charges' minima. A small v is a vacancy. These missed their lab check: half of 16 in HSE06 were 0.12 to 2.3 eV where the measured activation energy is under 0.09, so a high one doesn't show that the real capture is slow."], "members": [{"member": "Te_As–v_As", "note": "+1 is never the stable charge. Its own record has further notes.", "HSE06": 0.05, "DD-r²SCAN": 0.03, "r²SCAN": 0.0}, {"member": "Te_As–H_i", "note": "+1 is never the stable charge. Its own record has further notes."}, {"member": "O_As–Te_As", "note": "+1 is never the stable charge. Its own record has further notes. HSE06's, DD-r²SCAN's and r²SCAN's rest on an extended curve.", "HSE06": 0.09, "DD-r²SCAN": 0.06, "r²SCAN": 0.02}]}]}